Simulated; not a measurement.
{"formula": "Y2RhAu3Al4", "space_group": "P-4m2", "property": "optical response and colour of a metal", "method": {"name": "r²SCAN", "program": "dft", "known_error": "In our tests on 21 metals, its reflectance near 633 nm missed the measured one by 4 percentage points in the median, but by 19 to 28 in copper, TiN and AuAl₂, and in an earlier test by 38 in VN."}, "notes": ["The spectrum is that of independent particles, without local fields or spin–orbit coupling. The free electrons' damping isn't calculated, but taken as 0.1 eV. The transitions between bands are smeared by 0.1 eV, and their lifetimes, which would smooth peaks and dips, are left out.", "A reflectance is a flat surface's at normal incidence, and the colour is that of its mirror reflection in daylight. They and ε are means over polarisations. The film is free-standing and has that mean ε, and the sunlight is AM1.5G. The sphere is far smaller than the wavelength, and a value for a range is a mean over photon energy.", "r²SCAN puts the filled d bands of Au too high, so any transitions from them begin too low, in a true metal by some tenths of an eV.", "The lowest plasmon is taken as the first energy at which ε₁ rises through zero with an ε₂ under 2, or under 5 if that zero is sharp. The strongest peak of energy loss can lie far higher. Over 8 eV ε₁ often grazes zero, so the plasmon can be many eV wide, and another zero could have counted. Its energy hasn't been tested against measurement."], "structure": {"cell": {"a": 4.211, "c": 10.647}, "sites": [["Y", "2g", 0, 0.5, 0.2474], ["Rh", "1a", 0, 0, 0], ["Au", "1b", 0.5, 0.5, 0], ["Au", "2g", 0, 0.5, 0.6394], ["Al", "1c", 0.5, 0.5, 0.5], ["Al", "1d", 0, 0, 0.5], ["Al", "2g", 0, 0.5, 0.8727]], "relaxed_in": "r²SCAN", "starting_structure": "a calculated one from the Alexandria database"}, "values": {"unscreened_plasma_energy_of_free_electrons_eV": 4.43, "least_unscreened_plasma_energy_over_polarisations_eV": 3.28, "polarisation_of_plasmon_and_onset": "across c", "lowest_plasmon_eV": 13.15, "interband_onset_eV": null, "reflectance_percent": {"450 nm": 44, "550 nm": 47, "633 nm": 57, "650 nm": 59}, "permittivity_at_633_nm": {"ε1": -5.1, "ε2": 12}, "interband_ε2": {"0.5 eV": 68, "0.75 eV": 46, "1 eV": 30, "1.25 eV": 22, "1.5 eV": 17, "2 eV": 11, "3 eV": 10, "5 eV": 6.9}, "plasmonic_quality_−ε1/ε2_at_633_nm": 0.44, "colour_CIELAB": {"L*": 75, "a*": 4, "b*": 5, "C*": 6}, "sunlight_absorbed_by_an_opaque_piece_percent": 39, "daylight_through_a_10_nm_film_percent": 37, "width_of_hyperbolic_range_eV": 0.0, "absorption_of_a_small_sphere_in_water_um2_per_um3": {"400 to 700 nm": 22, "700 to 1350 nm": 6.3}, "mean_interband_ε2_from_800_to_2500_nm": 34}, "ground_state": {"method": "r²SCAN", "program": "dft", "energy_above_hull_meV_per_atom": 65, "magnetic_order": "none"}, "notes_on_the_results": {"notes": ["The free electrons' plasma energy is 4.43 eV (4.9 across c and 3.3 along c). The plasmon is given for light polarised across c, where the crystal conducts best. That polarisation's ε₁ first rises through zero at 2.20 eV, but with an ε₂ of 12 that is too damped to count as a plasmon. The lowest zero that is sharp, or has little loss, is the plasmon at 13.15 eV.", "Up to 8 eV, the mean ε₂ of the transitions between bands has a local peak of 11 at 4.1 eV. For light polarised across c, the ε₂ of the transitions between bands is already over 1 at 0.3 eV, the lowest energy that is looked at, so no onset is given. A clear window, in which it stays under 1 just above the plasmon, is looked for only where the plasmon lies under 5 eV.", "At 633 nm, depending on the polarisation, it reflects 53% across c and 63% along c, a contrast of 10 points.", "The absorption of a small sphere of it in water has no strong, clear peak between 0.5 and 5 eV, but rises to 74 μm² per μm³ by 5 eV. The sphere's plasmon needs ε₁ near −3.5 and a small ε₂.", "From 2.64 eV to 3.16 eV, ε₁ is negative for one polarisation and positive for another, and that is the widest of several such stretches. But to count as hyperbolic it has to be larger in size than ε₂ in both, and no such range is 0.05 eV wide. Within that stretch it comes nearest at 2.77 eV, where ε is −1.2 + 11i across c and 1.0 + 9.1i along c."]}, "run_times": {"this_property": ["r²SCAN single point with independent-particle optics (10 atoms, 300 k-points, 75-point k-mesh for the optics, 128 bands, k·p interpolation between the k-points): 64 s on 4 vCPUs (AMD EPYC)."]}}